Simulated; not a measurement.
{"step": "WOCl4* + Al* → WOCl3* + AlCl*", "face": "W(110)", "about": "Part of a network of reactions for the thermal atomic layer deposition of W on itself. The slab was cut from the crystal at rev-vdW-DF2's lattice (a = 3.172 Å), and is 6.7 Å thick, with its lowest 50% of atoms held. In rev-vdW-DF2's tests of this slab with Cl, CO and an adatom, a finer k-mesh than the energies' moved an energy of adsorption by up to 0.04 eV (2.1%), a wider cell (where the site was the same) by 0.010 eV (0.5%), and more held layers by 0.02 eV (0.8%), where the percentages are of those energies' mean size.", "method": "Plane-wave PAW DFT in our DFT code. rev-vdW-DF2 made the structures and vibrations, from starts that learned potentials proposed, and r²SCAN+rVV10, optB88-vdW and RPBE are single points on those structures. optB88-vdW is close kin to rev-vdW-DF2, so their agreement shows little, and RPBE has no dispersion, so it binds large fragments too weakly. A star marks what is adsorbed. Each fragment is alone in its cell on a clean face, where a film that grows is crowded and rough. Energies are electronic, with no zero-point energy unless they say so. The slab is W64, with its lowest 32 atoms held, in a cell of 1.14 nm² by 25 Å, with a dipole correction. Its k-mesh is 3×3 for structures and 3×3 for energies, which are extrapolated from a Gaussian smearing of 0.2 eV. Each energy had a search for lower electronic states. rev-vdW-DF2's also tested for a magnet, and the other methods have spin only where it found one. Wavenumbers are with the slab held still, so by the reduced mass the stretch of a bond to one of its atoms is too low, by up to about half where that atom is much the lighter. Reactants and products are each at their lowest found, and apart, from runs that aren't among those timed here. For a metal complex that any cycle doses, a whole silane, H2, O2, O3 and N2O, that is only among the forms in which it lands from the gas. Atoms count as bonded within 1.22 times the sum of their covalent radii plus 0.1 Å, and hollows of different stacking aren't told apart.", "search": "The learned potential PET-MAD began 18 scans and 40 guesses with the bonds half made, and refined the lowest, which it also tried at 24 other places. Another learned potential climbed from 32 copies of the lowest tops. DFT tried 4 of the lowest paths, and a lower one may exist. Moves between sites and conformers are taken to be faster than the step. One calculator jumped between all these structures, which is the likely cause of any warning on its trajectory's energy.", "known_errors": ["Against 15 barriers of small molecules on Ru, Rh, Ir and NiAl, derived from measurements (three are those of functionals that match molecular beams, one of them RPBE), the mean absolute error was 0.41 eV (46% of the mean size) in rev-vdW-DF2, 0.50 (55%) in r²SCAN+rVV10, 0.35 (39%) in optB88-vdW and 0.16 (18%) in RPBE. On average rev-vdW-DF2 put the 7 from the gas 0.56 eV (77%) too low, the 5 splittings on the surface 0.29 eV (31%) too low and the 3 recombinations 0.28 eV (22%) too high. In rev-vdW-DF2, 29 differences between them of over 0.2 eV (0.87 on average) were 58% off, and 86% had the right sign. So rev-vdW-DF2 missed our pass mark (0.2 eV and 25%, with differences under 50% off and 85% right in sign). RPBE met it. Trends between faces are barely tested. No measured case had a halogen, a precursor or a large ligand, or was on Mo or a silicide.", "In all 26 whole reactions that were checked against tabulated enthalpies (of metal halides, carbonyls and RuO₄), all four methods put the way from the gaseous precursor to the film too far uphill, by a mean 1.6 to 1.9 eV a molecule (47% to 57% of the mean size). Their spread doesn't show this error, and how it's shared among the steps is unknown.", "A random 162 steps were searched again on PET-MAD alone, about three times as hard and from another seed. In rev-vdW-DF2 its top was over 0.1 eV lower (about 14% of a typical barrier) in 24, and that much higher in 11. Only 10 of the lower ones were converged saddles that lead to the products, and those were at most 0.5 eV lower.", "As a test of the program alone, VASP made r²SCAN+rVV10 single points on the same structures for 1099 steps of smaller fragments without spin. Its barriers differed from our DFT code's by a mean 0.004 eV (0.6% of their mean size), and by at most 0.03."], "outcome": "The top is a saddle that was converged on DFT's forces, with a negative curvature along its mode. DFT relaxations from its two sides gave the structures before and after it. Those could stop at 0.05 eV/Å, so either may be a shelf and no true minimum.", "top_above_the_reactants_eV": {"r²SCAN+rVV10": 0.26, "optB88-vdW": 0.1, "RPBE": 0.41}, "reaction_energy_eV": {"rev-vdW-DF2": -1.06, "r²SCAN+rVV10": -1.08, "optB88-vdW": -1.14, "RPBE": -1.66, "range": "0.60 eV, 49% of their mean size (0.08 eV without RPBE)", "signs": "agree"}, "rates": {"about": "By transition-state theory, at kT/h over the highest in free energy of the top and the two sides, with no tunnelling, diffusion or count of equivalent paths. Where two fragments meet, a constant is per site, and is to be multiplied by both coverages. The adsorbate's atoms vibrate harmonically on a rigid slab, with imaginary modes and those under 50 cm⁻¹ raised to that, which understates the entropy of what is loosely bound.", "°C": [200, 300, 400], "forward": {"rev-vdW-DF2_zero_point_change_to_the_top_eV": -0.02, "rev-vdW-DF2_prefactor_over_the_top_at_300_°C_per_s": "1.0e+13", "log10_rate_constant_per_s": {"rev-vdW-DF2": [11.4, 11.7, 11.9], "r²SCAN+rVV10": [10.4, 10.9, 11.2], "optB88-vdW": [12.1, 12.3, 12.4], "RPBE": [8.8, 9.6, 10.1], "range": [3.3, 2.7, 2.3], "range_without_RPBE": [1.7, 1.4, 1.2]}}, "backward": {"rev-vdW-DF2_zero_point_change_to_the_top_eV": -0.03, "rev-vdW-DF2_prefactor_over_the_top_at_300_°C_per_s": "1.7e+12", "log10_rate_constant_per_s": {"rev-vdW-DF2": [-0.6, 1.7, 3.3], "r²SCAN+rVV10": [-1.8, 0.6, 2.4], "optB88-vdW": [-0.8, 1.5, 3.2], "RPBE": [-9.5, -5.7, -3.0], "range": [8.9, 7.4, 6.3], "range_without_RPBE": [1.2, 1.1, 0.9]}}}, "in_rev-vdW-DF2": {"apart": {"WOCl4*": "W to 4 W; Cl to 1 W (×3); O to 3 W", "Al*": "Al to 4 W", "AlCl*": "Al to 4 W", "WOCl3*": "W to 4 W; Cl to 1 W (×2); O to 1 W"}, "along_the_path": {"before": {"eV_against_the_top_on_the_structures_mesh": -0.14, "parting_W1–Cl5_Å": 2.39, "forming_Cl5–Al7_Å": 4.17, "bonded": "W to 3 W; Cl to 2 W; Cl to 1 W (×2); O to 2 W; Al to 4 W"}, "top": {"eV_against_the_top_on_the_structures_mesh": 0.0, "parting_W1–Cl5_Å": 2.47, "forming_Cl5–Al7_Å": 2.97, "bonded": "W to 3 W; Cl to 2 W (×2); Cl to 1 W; O to 2 W; Al to 3 W"}, "after": {"eV_against_the_top_on_the_structures_mesh": -0.88, "parting_W1–Cl5_Å": 4.8, "forming_Cl5–Al7_Å": 2.11, "bonded": "W to 3 W; Cl to 2 W; Cl to 1 W (×2); O to 2 W; Al to 4 W"}}, "at_the_top": {"bonds_to_the_slab_Å": {"W1–W(s)": [2.57, 2.6, 3.1], "Cl2–W(s)": [2.63, 2.67], "Cl3–W(s)": [2.56], "Cl4–W(s)": [2.54, 2.86], "O6–W(s)": [2.15, 2.16], "Al7–W(s)": [2.64, 2.93, 3.1]}, "own_bonds_Å": {"W1–Cl2": 2.54, "W1–Cl3": 2.47, "W1–Cl4": 2.59, "W1–Cl5": 2.47, "W1–O6": 2.16, "O6–Al7": 1.83}, "bader_charge_e": -1.4, "bader_charges_e": {"W1": 1.19, "Cl2": -0.55, "Cl3": -0.57, "Cl4": -0.56, "Cl5": -0.6, "O6": -1.38, "Al7": 1.07}, "work_function_eV": {"clean": 5.02, "with_it": 5.12}, "d_band_centre_of_the_bonded_atoms_when_clean_eV": 0.0, "wavenumbers_cm-1": "63i 37 50 71 89 104 118 123 137 147 163 183 207 213 236 244 247 258 351 482 592", "structure_Å": "W1 0.00 0.00 2.11; Cl2 2.52 0.33 2.27; Cl3 -0.02 2.41 2.66; Cl4 -2.56 0.32 2.34; Cl5 -0.22 -1.41 4.12; O6 0.82 -1.95 1.64; Al7 0.61 -3.63 2.33; W(s) -1.53 0.29 0.02; W(s) -0.62 -2.24 0.06; W(s) 1.30 0.40 -0.07; W(s) 4.02 0.28 0.06; W(s) 0.29 2.88 0.16; W(s) -4.29 0.31 0.05; W(s) 2.18 -2.32 0.00; W(s) 0.28 -4.90 0.03"}}, "run_times": ["a search for a fragment's poses with the learned potential PET-MAD (70 atoms): 774 s on 16 vCPUs (AMD EPYC).", "a search for a step's saddles with the learned potential PET-MAD (71 atoms): 1,361 s on 16 vCPUs (AMD EPYC).", "rev-vdW-DF2 search for a saddle and its ends in our DFT code, with the learned potential PET-MAD choosing the steps, 2 runs (71 atoms): 1,470 to 1,957 s each on 16 vCPUs (AMD EPYC).", "rev-vdW-DF2 relaxation of a slab in our DFT code (64 atoms): 78 s on 16 vCPUs (Intel Xeon).", "rev-vdW-DF2 single point on a slab in our DFT code, with a search for lower electronic states, 3 runs (64 to 71 atoms): 122 to 586 s each on 16 vCPUs (AMD EPYC, Intel Xeon).", "r²SCAN+rVV10 single point on a slab in our DFT code, with a search for lower electronic states, 2 runs (64 to 71 atoms): 151 to 539 s each on 16 vCPUs (AMD EPYC, Intel Xeon).", "optB88-vdW single point on a slab in our DFT code, with a search for lower electronic states, 2 runs (64 to 71 atoms): 45 to 72 s each on 16 vCPUs (AMD EPYC, Intel Xeon).", "RPBE single point on a slab in our DFT code, with a search for lower electronic states, 2 runs (64 to 71 atoms): 29 to 69 s each on 16 vCPUs (AMD EPYC, Intel Xeon).", "searches for saddles and their ends with a learned potential, and not DFT (71 atoms): 38 s on one shared H100.", "rev-vdW-DF2 force constants of an adsorbate by finite differences in our DFT code, 2 runs (71 atoms): 712 to 1,174 s each on 16 vCPUs (AMD EPYC)."]}